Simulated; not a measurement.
{"formula": "LaRuAl5", "space_group": "P4/mmm", "property": "orbital make-up of the electronic states", "method": {"name": "r²SCAN, with Löwdin's projections of the states", "program": "our DFT code", "known_error": "In our tests on 61 crystals, our DFT code and VASP agreed within 0.05 eV on a centre and 1 point on a share nine times in ten, but another choice of orbitals often changes a share by 10 to 60% of itself, and typically moves a centre by 0.1 eV, or by 0.3 for an early metal's d and 0.7 for a metal's p."}, "notes": ["Our DFT code projects the states on free atoms' orbitals, made orthogonal by Löwdin's method, and our own script averages over energy, so counts and shares are approximate.", "A shell's centre is the mean energy of the middle 80% of its filled states, over all its element's atoms, and its marks are the means around their 10% and 90% points. Its count includes its share of the bonds, so a formally empty shell has one too.", "Energies are from the Fermi level, and states are counted down to −12 eV, or −17 for La 5d and Al 3p. A shell may have gaps between its marks, so its centre is a mean and needn't be a level. Weight in a distant band can pull a mark far out, and the centre too.", "Densities of states are of both spins, and are converged to about 5%, except beside narrow peaks and in dips. Those at the Fermi level are averaged over about 0.1 eV, so beside a steep edge they take in its tail.", "The rest of the states lies in shells that aren't named, such as most elements' outer s, or in no orbital, as between the atoms. Most metals' empty p shells aren't projected on, so their neighbours' counts and shares take in part of that weight.", "The d shell of La is wide enough to take in part of the neighbours' states, so its weight in the filled states and at the Fermi level can be too high.", "The f shell of La is empty in the free atom, so its count is mixed in from other states, and its weight in the filled states and at the Fermi level depends much on the projection."], "structure": {"cell": {"a": 4.368, "c": 7.149}, "sites": [["La", "1a", 0, 0, 0], ["Ru", "1b", 0, 0, 0.5], ["Al", "1c", 0.5, 0.5, 0], ["Al", "4i", 0, 0.5, 0.316]], "relaxed_in": "r²SCAN", "starting_structure": "a calculated one from the Open Quantum Materials Database"}, "values": {"filled_shells": {"La 5d": {"electrons_per_atom": 2.8, "centre_eV": -2.24, "lower_mark_eV": -5.4, "upper_mark_eV": -0.5}, "La 4f": {"electrons_per_atom": 0.1, "centre_eV": -1.45, "lower_mark_eV": -3.9, "upper_mark_eV": -0.2}, "Ru 4d": {"electrons_per_atom": 7.7, "centre_eV": -2.38, "lower_mark_eV": -4.4, "upper_mark_eV": -0.8}, "Al 3p": {"electrons_per_atom": 1.9, "centre_eV": -2.9, "lower_mark_eV": -7.5, "upper_mark_eV": -0.7}}, "states_at_the_fermi_level_per_eV_per_atom": 0.33, "mean_states_per_eV_per_atom_in_ranges_from_the_fermi_level": {"−1.5 to 0 eV": 0.6, "−0.3 to 0 eV": 0.36, "0 to 0.3 eV": 0.31, "0 to 1.5 eV": 0.35}, "shares_at_the_fermi_level_percent": {"Al 3p": 48, "Ru 4d": 22, "La 5d": 18, "La 4f": 3, "the rest": 9}, "states_at_the_fermi_level_per_eV_per_atom_of_its_element": {"La 5d": 0.42, "La 4f": 0.071, "Ru 4d": 0.51, "Al 3p": 0.22}}, "ground_state": {"method": "r²SCAN", "program": "our DFT code", "energy_above_hull_meV_per_atom": 133, "magnetic_order": "none"}, "notes_on_the_results": {"notes": ["Within 1.5 eV of the Fermi level the density of states, per eV and atom and averaged over about 0.1 eV, is highest (1.22) at −0.90 eV. It stays above half of that from −1.13 to −0.68 eV. Within 1.5 eV of the Fermi level it is lowest (0.24) at +0.60 eV."]}, "run_times": {"this_property": ["Our DFT code, r²SCAN single point with density of states (7 atoms, 320 k-points, 2,025-point k-mesh for the density of states): 33 s on 4 vCPUs (Intel Xeon)."]}}